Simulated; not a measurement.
{"formula": "Gd4IrCd", "space_group": "F-43m", "property": "Mössbauer parameters", "of": {"nucleus": "155Gd"}, "method": {"name": "r²SCAN", "program": "dft", "known_error": "In our tests its isomer shifts missed 17 measured ones by 0.02 mm/s on average, of a range of 0.7."}, "notes": ["The parameters are for atoms at rest. Velocities are for the γ ray of 86.5 keV. The coupling is eQVzz, for the ground level's tabulated quadrupole moment Q of +1270 mb (Stone, IAEA, INDC(NDS)-0833, 2021). A site's number counts its element's sites in the structure's order.", "The isomer shift is against a source in SmPd₃, from the density at the nucleus by a straight line that is fitted to the measured shifts of 17 sites. Thirteen of those sites are in closely related silicides, and none is in an oxide. In our tests on three metals, Vzz was 0.4 to 1.6 times the measured one.", "Spin–orbit coupling is left out, which can move the gradients at and beside Gd and Ir. In our tests it moved some heavy elements' by next to nothing, and Bi's in Bi₂Se₃ by over half.", "The gradients are those of the magnetic state, whose order, uneven filling of the orbitals or slight distortion can give a site a gradient or an asymmetry that the structure's symmetry forbids.", "A range runs over a site's atoms, which the magnetic state makes differ.", "The remaining notes are on the crystal's structure and ground state.", "r²SCAN can choose the wrong magnetic order in a metal."], "caution": "The crystal's structure or ground state is in some doubt; see the notes after the results.", "structure": {"cell": {"a": 13.733}, "sites": [["Gd", "16e", 0.098, 0.098, 0.098], ["Gd", "24f", 0.3115, 0, 0], ["Gd", "24g", 0.5594, 0.25, 0.25], ["Ir", "16e", 0.8911, 0.8911, 0.8911], ["Cd", "16e", 0.3295, 0.3295, 0.3295]], "relaxed_in": "r²SCAN", "starting_structure": "a calculated one from the Open Quantum Materials Database"}, "values": {"sites": {"Gd1": {"isomer_shift_mm_per_s": 0.05, "quadrupole_coupling_mm_per_s": {"from": -1.76, "to": -1.57}, "Vzz_1e21_V_per_m2": {"from": -3.99, "to": -3.56}, "asymmetry": {"from": 0.0, "to": 0.29}, "Vzz_axis": "along ⟨111⟩"}, "Gd2": {"isomer_shift_mm_per_s": 0.16, "quadrupole_coupling_mm_per_s": {"from": 0.45, "to": 1.16}, "Vzz_1e21_V_per_m2": {"from": 1.03, "to": 2.64}, "asymmetry": {"from": 0.11, "to": 0.21}}, "Gd3": {"isomer_shift_mm_per_s": 0.1, "quadrupole_coupling_mm_per_s": {"from": -6.62, "to": -5.2}, "Vzz_1e21_V_per_m2": {"from": -15.0, "to": -11.8}, "asymmetry": {"from": 0.05, "to": 0.24}, "Vzz_axis": "along ⟨110⟩"}}, "mean_isomer_shift_mm_per_s": 0.11}, "ground_state": {"method": "r²SCAN", "program": "dft", "energy_above_hull_meV_per_atom": 0, "magnetic_order": "ferrimagnetic", "kind_of_order_is_decided_in_this_method": false}, "notes_on_the_results": {"notes": ["No hyperfine field is given, since in our tests at Eu and Gd its contact part was 3 to 8 times the whole measured field.", "The remaining notes are on the crystal's structure and ground state.", "The magnetic order is undecided, since the lowest states are too close to rank with confidence.", "In its magnetic order, a distortion strains the crystal by up to 0.7% and shifts atoms by up to 0.05 Å, which is averaged out in the structure that is given."]}, "run_times": {"this_property": ["r²SCAN single point with electric field gradients, 2 runs (24 atoms, spin-polarised): 2.0 min (5×5×5 k-mesh) and 6.5 min (7×7×7 k-mesh) on 16 vCPUs (AMD EPYC)."]}}